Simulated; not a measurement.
{"formula": "CoRuSi", "space_group": "Pnma", "property": "relaxed structure and formation energy", "method": {"name": "r²SCAN", "program": "dft", "known_error": "On magnetic metals in our tests, it missed measured formation enthalpies by 0.08 eV per atom and volumes by 2% on average. Its competing phases and elements may have used any of our builds. Put on one zero, their energies agreed within 0.13 meV per atom in nine of ten, but about one magnetic run in fifty ended in another state."}, "notes": ["A learned potential took the relaxation's first steps, and DFT finished it. No distortion of lower symmetry was looked for, except any that an order of spins or orbitals brings, so the crystal may be unstable against one.", "The hull is built from a list of measured and predicted phases of these elements, in the same method. Most of those were relaxed by a learned potential and then loosely by DFT, which in a few left the potential's cell as it was.", "In our tests the cohesive energies of 22 transition metals missed by 0.4 eV per atom on average, and a compound carries its elements' errors in proportion.", "The states at the Fermi level are averaged over about 0.1 eV.", "The formation energy is relative to ferromagnetic fcc Co (lower in r²SCAN than its usual form), hcp Ru and diamond Si.", "Our list of phases has no other structure of this formula, so none was compared.", "r²SCAN puts the magnetic metals Cr, Fe and Co too low in energy beside many of their compounds, so one that has been made can seem unstable, most of all where that element is among its competing phases. In our tests, the formation energies of CoSb, Co₂P, Zr₂Co, HfCo₂, FeGe, FeSi and Cr₃Si lay about 0.1 to 0.2 eV per atom above measured ones, but those of Pt's alloys with Cr or Fe (CrPt₃, FePt, FePt₃ and Fe₃Pt) lay about as far below.", "r²SCAN can give a metal moments that are too large, or that the real one lacks, and can choose the wrong order."], "caution": "Some of these results are doubtful; see the notes after them.", "values": {"formation_energy_eV_per_atom": -0.339, "energy_above_hull_meV_per_atom": 101, "cohesive_energy_eV_per_atom": 5.57, "band_gap_eV": 0.0, "states_at_fermi_level_per_eV_per_atom": 0.44, "unenhanced_sommerfeld_coefficient_mJ_per_K2_per_mol_of_atoms": 1.03, "density_g_per_cm3": 8.7, "volume_Å3_per_atom": 11.96, "magnetic_order": "antiferromagnetic", "kind_of_order_is_decided_in_this_method": true, "net_moment_μB_per_formula_unit": 0.0, "dimensions_of_bonding": 3, "is_polar": false, "nearest_neighbours_Å": {"Co–Si": 2.25, "Ru–Si": 2.4}, "neighbours": {"Co": "3 Si (1 at 2.25 and 2 at 2.50 Å), 2 Co at 2.47 Å and 6 Ru at 2.58 to 2.78 Å", "Ru": "5 Si at 2.40 to 2.51 Å, 6 Co at 2.58 to 2.78 Å and 2 Ru at 2.97 Å", "Si": "3 Co (1 at 2.25 and 2 at 2.50 Å) and 5 Ru at 2.40 to 2.51 Å"}, "shortest_distances_of_other_pairs_Å": {"Si–Si": 2.89}, "lowest_mixture_of_other_formulas": [{"formula": "RuSi", "space_group": "P2_13", "share_of_atoms": 0.667, "formation_energy_eV_per_atom": -0.66, "structure_is_from": "the Materials Project"}, {"formula": "Co", "share_of_atoms": 0.333}], "energy_above_that_mixture_meV_per_atom": 101}, "structure": {"cell": {"a": 4.887, "b": 4.13, "c": 7.112}, "sites": [["Co", "4c", -0.0006, 0.25, 0.2234], ["Ru", "4c", 0.1705, 0.25, 0.5937], ["Si", "4c", 0.1817, 0.25, 0.9324]], "relaxed_in": "r²SCAN", "before_relaxation": {"source": "a calculated one from the Alexandria database", "space_group": "Pnma", "cell": {"a": 4.991, "b": 4.016, "c": 7.209}, "sites": [["Co", "4c", 0.013, 0.25, 0.2174], ["Ru", "4c", 0.1758, 0.25, 0.5784], ["Si", "4c", 0.1871, 0.25, 0.9146]]}}, "notes_on_the_results": {"notes": ["In its magnetic order, a distortion strains the crystal by up to 0.4% and shifts atoms by up to 0.03 Å, which is averaged out in the structure that is given."]}, "run_times": {"relaxation_and_ground_state": ["The learned potential PET-OMat, first guess at the structure, which DFT may not use (12 atoms): 8 s on 4 vCPUs (Intel Xeon).", "r²SCAN single point, 8 runs (12 atoms): from 10 s (72 k-points, spin-polarised) to 58 s (224 k-points, spin-polarised, light settings) on 4 vCPUs, summing to 3.5 min.", "r²SCAN single point, 19 runs (spin-polarised): from 8 s (12 atoms, 224 k-points, light settings) to 61 s (48 atoms, 180 k-points) on 16 vCPUs (AMD EPYC), summing to 8.3 min.", "r²SCAN relaxation, 7 runs: from 11 s (12 atoms, 252 k-points, 8 steps) to 87 s (48 atoms, 72 k-points, spin-polarised, 7 steps) on 16 vCPUs (AMD EPYC), summing to 4.9 min.", "r²SCAN single point with band energies (48 atoms, 180 k-points, bands at 129 k-points, spin-polarised): 4.3 min on 16 vCPUs (AMD EPYC).", "Together these used 4.9 vCPU-hours."]}}